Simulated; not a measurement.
{"formula": "CeAu2In", "space_group": "Fm-3m", "property": "surface energy and work function", "of": {"face": "(1 0 0)", "terminations": ["2 Au, with CeIn at 1.78 Å beneath it as cut", "CeIn, with 2 Au at 1.78 Å beneath it as cut"]}, "method": {"name": "r²SCAN on a slab", "program": "dft", "known_error": "In our r²SCAN tests on four faces of Fe and Ni, work functions were 0.25 to 1.0 eV too low, and Fe's mean surface energy matched measurement; other magnets' are untested."}, "notes": ["Its f electrons can settle in other orbitals than the crystal's, which isn't checked directly. In our tests that moved a metal's surface energy by about 0.1 J/m², and made an oxide's far too high.", "The surface stress is rough: in our test on one face of a metal, it went from 0.8 to 1.9 N/m with the mesh and the thickness.", "The moments are sizes, for each element's outermost atoms, however deep those lie. Each is within a sphere whose radius is about 0.4 of its atom's shortest bond, so a change in that bond at the face changes the value by that alone.", "The cut breaks 15.8 Au–In (3.08 Å), 15.8 Ce–Au (3.08 Å), 7.9 Au–Au (3.56 Å) and 7.9 Ce–In (3.56 Å) bonds per nm², for the two new faces together.", "The slab's two sides differ, so its energy and stress are their means, and any pair of numbers is in the order of the terminations.", "The slab is bare and stoichiometric. A learned potential (PET-OMat) chose its cut and starting positions, from which r²SCAN relaxed it, with its middle held. A reconstruction may have been missed, and no other thickness was tried.", "The values leave out spin–orbit coupling.", "The remaining notes are on the crystal's structure and ground state.", "r²SCAN leaves the 4f electron of trivalent Ce at the Fermi level, which can make an insulator a metal. A partly filled 4f shell has several states in r²SCAN, and a calculation can end in one that is up to 0.1 eV per atom above the lowest.", "r²SCAN can give a metal moments that are too large, or that the real one lacks, and can choose the wrong order."], "caution": "Some of these results are doubtful; see the notes after them.", "structure": {"cell": {"a": 7.119}, "sites": [["Ce", "4a", 0, 0, 0], ["Au", "8c", 0.25, 0.25, 0.25], ["In", "4b", 0.5, 0.5, 0.5]], "relaxed_in": "r²SCAN", "starting_structure": "a measured one from the Crystallography Open Database", "slab": {"atoms": 16, "thickness_A": 14.2, "surface_cell": {"a": 5.03, "b": 5.03, "gamma": 90.0}}}, "values": {"mean_surface_energy_J_per_m2": 1.11, "work_function_eV": [4.54, 3.15], "mean_tensile_surface_stress_averaged_over_directions_N_per_m": 0.9, "outer_atoms_move_out_from_slab_middle_A": [{"Au": -0.13}, {"In": -0.08, "Ce": -0.01}], "moment_within_spheres_of_topmost_atoms_μB": [{"Ce": 0.93}, {"Ce": 1.03}], "their_moment_within_spheres_in_the_crystal_μB": [{"Ce": 0.92}, {"Ce": 0.92}]}, "ground_state": {"method": "r²SCAN", "program": "dft", "energy_above_hull_meV_per_atom": 1, "magnetic_order": "antiferromagnetic", "kind_of_order_is_decided_in_this_method": false}, "notes_on_the_results": {"notes": ["Those differ slightly, which adds to the error of any difference between the runs, and can by itself fail a check.", "The slab was started in the crystal's magnetic order, and no other was tried, but the spins of some Ce atoms near a face turned over.", "Another cut of this face gives 1.13 J/m².", "The remaining notes are on the crystal's structure and ground state.", "One compound that might be among its lowest competing phases, Ce₂Au₃In₅ (space group Pnma, with 80 atoms in its primitive cell), went uncalculated, so the energy above the hull may be too low.", "The magnetic order is undecided, since the lowest states are too close to rank with confidence."]}, "run_times": {"this_property": ["The learned potential PET-OMat, first guess at the structure, which DFT may not use (8 atoms): 6 s on 4 vCPUs (AMD EPYC).", "The learned potential PET-OMat, screening and relaxations of candidate slabs, 3 runs (at most 96 atoms): from 36 s (1 face) to 2.1 min (8 faces) on 16 vCPUs, summing to 3.8 min.", "r²SCAN relaxation in a fixed cell, 4 runs (spin-polarised, cell with vacuum): from 5.7 min (16 atoms, 64 k-points, 4 steps) to 32 min (24 atoms, 40 k-points, 7 steps) on 16 vCPUs (AMD EPYC), summing to 69 min.", "r²SCAN relaxation in a fixed cell (24 atoms, 40 k-points, spin-polarised, cell with vacuum, 8 steps): 1.8 h on 32 vCPUs (AMD EPYC).", "r²SCAN single point, 3 runs (spin-polarised, cell with vacuum): from 4.8 min (16 atoms, 121 k-points) to 17 min (24 atoms, 88 k-points) on 16 vCPUs (AMD EPYC), summing to 32 min.", "r²SCAN single point, 2 runs (24 atoms, 77 k-points, spin-polarised, cell with vacuum): 49 min each on 32 vCPUs (Intel Xeon).", "r²SCAN single point, 2 runs (8 atoms, spin-polarised): 95 s (1,144 k-points) and 4.6 min (1,232 k-points) on 4 vCPUs (Intel Xeon).", "r²SCAN single point (8 atoms, 1,210 k-points, spin-polarised): 19 s on 16 vCPUs (AMD EPYC).", "r²SCAN single point, with its SCF unconverged, 2 runs (24 atoms, 77 k-points, spin-polarised, cell with vacuum): 25 to 26 min each on 16 vCPUs (AMD EPYC).", "r²SCAN relaxation in a fixed cell, with its SCF unconverged (24 atoms, 40 k-points, spin-polarised, cell with vacuum): 19 min on 16 vCPUs (AMD EPYC).", "Together these used 156 vCPU-hours.", "These runs were for 5 cuts of its faces together."]}}